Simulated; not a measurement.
{"formula": "NaBa4Pu3O12", "space_group": "C2/m", "property": "magnetic ground state among collinear orders", "method": {"name": "r²SCAN+U (U = 1 eV on Pu)", "program": "dft", "known_error": "Our tests don't give its error for the magnetic order of a compound of Np or Pu, and it can choose the wrong order, or give one to a crystal that really has none."}, "notes": ["The moments are spins alone, and a site's is that within a sphere whose radius is about 0.4 of its atom's shortest bond.", "A label such as Pu2 counts that element's sites, in the structure's order.", "The values with spin–orbit coupling rest on a further run, with no atom moved and the spins started along c. All the others leave it out. A small change in an actinide's spin doesn't show that the coupling matters little.", "The moments on plutonium are the spins alone, without the orbital moment, which opposes the spin and is usually as large or larger. The real moments on plutonium, and their order, may be quite different, or they may vanish."], "caution": "Some of these results are doubtful; see the notes after them.", "values": {"magnetic_order": "ferrimagnetic", "kind_of_order_is_decided_in_this_method": false, "net_moment_μB_per_formula_unit": 3.0, "magnetisation_T": 0.11, "site_moments_μB": {"Pu2": 2.71, "Pu1": -2.7, "O1": -0.04, "O4": -0.12, "O2": 0.11}, "with_spin_orbit": {"sizes_of_spin_moments_μB": {"Pu": 2.5}, "net_spin_moment_μB_per_formula_unit": 2.87}, "without_it_on_the_same_k_points": {"sizes_of_spin_moments_μB": {"Pu": 2.71}, "net_spin_moment_μB_per_formula_unit": 3.0}, "list_of_orders_from_another_structure_or_filling": [{"order": "spins opposed in all of the Pu–Pu pairs at 4.35 Å and none at 6.16 Å", "energy_meV_per_magnetic_atom": -9.3}, {"order": "the ground state's order (spins opposed in 2/3 of the Pu–Pu pairs at 4.35 Å and 2/3 at 6.16 Å)", "energy_meV_per_magnetic_atom": -7.7}, {"order": "spins opposed in 2/3 of the Pu–Pu pairs at 4.35 Å and half at 6.16 Å", "energy_meV_per_magnetic_atom": -6.8}, {"order": "spins opposed in 1/3 of the Pu–Pu pairs at 4.35 Å and 2/3 at 6.16 Å", "energy_meV_per_magnetic_atom": -5.1}, {"order": "parallel spins", "energy_meV_per_magnetic_atom": 0}]}, "structure": {"cell": {"a": 8.677, "b": 12.351, "c": 7.516, "beta": 125.08}, "sites": [["Na", "2a", 0, 0, 0], ["Ba", "2c", 0, 0, 0.5], ["Ba", "2d", 0, 0.5, 0.5], ["Ba", "4e", 0.25, 0.25, 0], ["Pu", "2b", 0, 0.5, 0], ["Pu", "4f", 0.25, 0.25, 0.5], ["O", "4h", 0, 0.2165, 0.5], ["O", "4i", 0.244, 0, 0.9401], ["O", "8j", 0.0826, 0.373, 0.2455], ["O", "8j", 0.1666, 0.1379, 0.2712]], "relaxed_in": "r²SCAN+U (U = 1 eV on Pu)", "starting_structure": "a calculated one from the Alexandria database"}, "ground_state": {"method": "r²SCAN+U", "program": "dft", "energy_above_hull_meV_per_atom": 0}, "notes_on_the_results": {"notes": ["By their coarse meshes of k-points, the list's energies can be several meV off.", "The runs in the list of orders had another structure, spin state or filling of the orbitals than the ground state, so their energies don't measure the coupling of its spins.", "The crystal's relaxation moved far from the starting structure.", "The crystal's relaxation began in space group Im-3m with 20 atoms in the primitive cell, and didn't keep that symmetry.", "The magnetic order is undecided, since most of the net moment is that of Pu spins, alone or in chains or layers, on which the other spins' couplings largely cancel, and no order was obtained that differs only in that these alternate. The values are for the one that ends lowest. Spins are parallel out to 4.34 Å, and opposed in all of the Pu1–Pu2 pairs at 4.36 Å and in all at 6.15 Å. The pairs that O bridges at over 140° are Pu–O–Pu at 4.34 Å (158°), all parallel; and Pu–O–Pu at 4.36 Å (162°), all opposed.", "This is the lowest state found from seven collinear starts. The list's distances and energies, per Pu, are from rougher runs with fewer k-points, on the structure to which parallel spins first relaxed. With the two compared states relaxed and with the full k-points, this state lies 4.9 meV per Pu below parallel spins. The order that is lowest in the list ends 108 meV per Pu above this one. It seems to lack the change of structure that this one has. So that difference may be no coupling of the spins, and the pattern of the opposed spins is in doubt. The list leaves out further states, from −3.7 up.", "Parallel spins gain 112 meV per Pu by a distortion that changes the crystal's symmetry, to which an opposed order led, and the comparison allows for that. Much of that gain may come from another filling of the f orbitals, and not from the atoms' moves.", "The electrons with a U may settle in several states, and this is the lowest that a search found in this cell. The orbitals with a U have less symmetry than the starting structure, and the atoms were free to follow. An order of f orbitals can distort a crystal far more here than it really does."]}}